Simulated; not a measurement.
{"formula": "Mg4MoRh5", "space_group": "P4/mmm", "property": "relaxed structure and formation energy", "method": {"name": "r²SCAN", "program": "dft", "known_error": "On alloys and other crystals with few anions or none in our tests, it missed measured formation enthalpies by 0.05 eV per atom and volumes by 1.5% on average. Its competing phases and elements may have used any of our builds. Put on one zero, their energies agreed within 0.13 meV per atom in nine of ten, but about one magnetic run in fifty ended in another state."}, "notes": ["A learned potential took the relaxation's first steps, and DFT finished it. No distortion of lower symmetry was looked for, except any that an order of spins or orbitals brings, so the crystal may be unstable against one.", "The hull is built from a list of measured and predicted phases of these elements, in the same method. Most of those were relaxed by a learned potential and then loosely by DFT, which in a few left the potential's cell as it was.", "In our tests the cohesive energies of 22 transition metals missed by 0.4 eV per atom on average, and a compound carries its elements' errors in proportion.", "The states at the Fermi level are averaged over about 0.1 eV.", "A label such as Mg1 counts that element's sites, in the structure's order.", "The formation energy is relative to hcp Mg, bcc Mo and fcc Rh.", "Our list of phases has no other structure of this formula, so none was compared."], "values": {"formation_energy_eV_per_atom": -0.392, "energy_above_hull_meV_per_atom": 74, "cohesive_energy_eV_per_atom": 4.36, "band_gap_eV": 0.0, "states_at_fermi_level_per_eV_per_atom": 0.53, "unenhanced_sommerfeld_coefficient_mJ_per_K2_per_mol_of_atoms": 1.24, "density_g_per_cm3": 8.03, "volume_Å3_per_atom": 14.64, "magnetic_order": "none", "dimensions_of_bonding": 3, "is_polar": false, "nearest_neighbours_Å": {"Mg–Rh": 2.63, "Mo–Rh": 2.69}, "neighbours": {"Mg1": "8 Rh (4 at 2.63 and 4 at 2.72 Å) and 4 Mg at 3.02 Å", "Mg2": "8 Rh (4 at 2.65 and 4 at 2.66 Å) and 4 Mg at 3.02 Å", "Mo": "8 Rh at 2.69 Å and 4 Mo at 3.02 Å", "Rh1": "8 Mg at 2.65 Å and 4 Rh at 3.02 Å", "Rh2": "4 Mo at 2.69 Å, 4 Mg at 2.72 Å and 4 Rh at 3.02 Å", "Rh3": "8 Mg (4 at 2.63 and 4 at 2.66 Å) and 4 Rh at 3.02 Å"}, "shortest_distances_of_other_pairs_Å": {"Mg–Mo": 3.32}, "lowest_mixture_of_other_formulas": [{"formula": "Mg5MoRh6", "space_group": "Immm", "share_of_atoms": 0.96, "formation_energy_eV_per_atom": -0.477, "structure_is_by_analogy": true}, {"formula": "MoRh2", "space_group": "Pnma", "share_of_atoms": 0.03, "formation_energy_eV_per_atom": -0.256, "structure_is_from": "Alexandria"}, {"formula": "Mo", "share_of_atoms": 0.01}], "energy_above_that_mixture_meV_per_atom": 74}, "structure": {"cell": {"a": 3.021, "c": 16.039}, "sites": [["Mg", "2g", 0, 0, 0.2069], ["Mg", "2g", 0, 0, 0.4019], ["Mo", "1a", 0, 0, 0], ["Rh", "1d", 0.5, 0.5, 0.5], ["Rh", "2h", 0.5, 0.5, 0.1017], ["Rh", "2h", 0.5, 0.5, 0.3031]], "relaxed_in": "r²SCAN", "before_relaxation": {"source": "a calculated one from the Alexandria database", "space_group": "P4/mmm", "cell": {"a": 3.063, "c": 16.029}, "sites": [["Mg", "2g", 0, 0, 0.207], ["Mg", "2g", 0, 0, 0.4014], ["Mo", "1a", 0, 0, 0], ["Rh", "1d", 0.5, 0.5, 0.5], ["Rh", "2h", 0.5, 0.5, 0.1016], ["Rh", "2h", 0.5, 0.5, 0.3024]]}}, "notes_on_the_results": {"notes": ["No lower state came from starting with parallel or opposed spins."]}, "run_times": {"relaxation_and_ground_state": ["The learned potential PET-MAD, first guess at the structure, which DFT may not use (10 atoms): 14 s on 4 vCPUs (AMD EPYC).", "r²SCAN single point, 6 runs (10 atoms): from 7 s (256 k-points, light settings) to 14 s (64 k-points, spin-polarised) on 4 vCPUs (AMD EPYC), summing to 70 s.", "r²SCAN single point, 4 runs (20 atoms, 128 k-points, spin-polarised, light settings): 10 to 15 s each on 16 vCPUs (AMD EPYC), summing to 49 s.", "r²SCAN relaxation, 2 runs (10 atoms): 11 s (288 k-points, 5 steps) and 14 s (576 k-points, 4 steps) on 16 vCPUs (AMD EPYC).", "r²SCAN single point with band energies (10 atoms, 324 k-points, bands at 162 k-points): 9 s on 16 vCPUs (AMD EPYC).", "Together these used 28 vCPU-minutes."]}}